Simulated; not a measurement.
{"formula": "Sr3Zn3Al8", "space_group": "Immm", "property": "orbital make-up of the electronic states", "method": {"name": "r²SCAN, with Löwdin's projections of the states", "program": "our DFT code", "known_error": "In our tests on 61 crystals, our DFT code and VASP agreed within 0.05 eV on a centre and 1 point on a share nine times in ten, but another choice of orbitals often changes a share by 10 to 60% of itself, and typically moves a centre by 0.1 eV, or by 0.3 for an early metal's d and 0.7 for a metal's p."}, "notes": ["Our DFT code projects the states on free atoms' orbitals, made orthogonal by Löwdin's method, and our own script averages over energy, so counts and shares are approximate.", "A shell's centre is the mean energy of the middle 80% of its filled states, over all its element's atoms, and its marks are the means around their 10% and 90% points. Its count includes its share of the bonds, so a formally empty shell has one too.", "In our tests against measurement (in arXiv:1505.05245 and arXiv:2007.11150), r²SCAN put the d states of Zn and Cd 1.6 to 3.2 eV too high.", "Energies are from the Fermi level, and states are counted down to −17 eV. A shell may have gaps between its marks, so its centre is a mean and needn't be a level. Weight in a distant band can pull a mark far out, and the centre too.", "Densities of states are of both spins, and are converged to about 5%, except beside narrow peaks and in dips. Those at the Fermi level are averaged over about 0.1 eV, so beside a steep edge they take in its tail.", "The rest of the states lies in shells that aren't named, such as most elements' outer s, or in no orbital, as between the atoms. Most metals' empty p shells aren't projected on, so their neighbours' counts and shares take in part of that weight.", "The empty d shell of Sr is projected on for the shares, and not for the counts.", "The d shell of Sr is wide enough to take in part of the neighbours' states, so its weight at the Fermi level can be too high."], "values": {"filled_shells": {"Zn 3d": {"electrons_per_atom": 10.0, "centre_eV": -7.63, "lower_mark_eV": -7.9, "upper_mark_eV": -7.3}, "Al 3p": {"electrons_per_atom": 2.6, "centre_eV": -2.81, "lower_mark_eV": -6.6, "upper_mark_eV": -0.7}}, "states_at_the_fermi_level_per_eV_per_atom": 0.37, "mean_states_per_eV_per_atom_in_ranges_from_the_fermi_level": {"−1.5 to 0 eV": 0.41, "−0.3 to 0 eV": 0.36, "0 to 0.3 eV": 0.35, "0 to 1.5 eV": 0.34}, "shares_at_the_fermi_level_percent": {"Al 3p": 42, "Sr 4d": 32, "Zn 3d": 1, "the rest": 25}, "states_at_the_fermi_level_per_eV_per_atom_of_its_element": {"Sr 4d": 0.55, "Zn 3d": 0.013, "Al 3p": 0.27}}, "structure": {"cell": {"a": 4.512, "b": 10.229, "c": 12.902}, "sites": [["Sr", "2a", 0, 0, 0], ["Sr", "4i", 0, 0, 0.3094], ["Zn", "2d", 0.5, 0, 0.5], ["Zn", "4h", 0, 0.2123, 0.5], ["Al", "8l", 0, 0.2809, 0.1315], ["Al", "8l", 0, 0.3634, 0.3379]], "relaxed_in": "r²SCAN", "starting_structure": "a calculated one from the Alexandria database"}, "ground_state": {"method": "r²SCAN", "program": "our DFT code", "energy_above_hull_meV_per_atom": 119, "magnetic_order": "none"}, "notes_on_the_results": {"notes": ["Within 1.5 eV of the Fermi level the density of states, per eV and atom and averaged over about 0.1 eV, is highest (0.60) at the lower end of that range. Within 1.5 eV of the Fermi level it is lowest (0.29) at +1.10 eV."]}, "run_times": {"this_property": ["Our DFT code, r²SCAN single point with density of states, 2 runs (14 atoms, 9×9×9 k-mesh, 16×16×16 k-mesh for the density of states): 83 s to 2.1 min each on 16 vCPUs (Intel Xeon).", "Of these, the runs added for the analysis of the shells (methods run: r²SCAN) used 22 vCPU-minutes.", "Of these, the runs added for the analysis of the Fermi level (methods run: r²SCAN) used 34 vCPU-minutes.", "A calculation may also rest on runs that weren't added for it."]}}